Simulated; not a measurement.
{"formula": "Ca3PtSn5", "space_group": "P-62m", "property": "optical response and colour of a metal", "method": {"name": "r²SCAN", "program": "dft", "known_error": "In our tests on 21 metals, its reflectance near 633 nm missed the measured one by 4 percentage points in the median, but by 19 to 28 in copper, TiN and AuAl₂, and in an earlier test by 38 in VN."}, "notes": ["The spectrum is that of independent particles, without local fields or spin–orbit coupling. The free electrons' damping isn't calculated, but taken as 0.1 eV. The transitions between bands are smeared by 0.1 eV, and their lifetimes, which would smooth peaks and dips, are left out.", "A reflectance is a flat surface's at normal incidence, and the colour is that of its mirror reflection in daylight. They and ε are means over polarisations. The film is free-standing and has that mean ε, and the sunlight is AM1.5G. The sphere is far smaller than the wavelength, and a value for a range is a mean over photon energy.", "The lowest plasmon is taken as the first energy at which ε₁ rises through zero with an ε₂ under 2, or under 5 if that zero is sharp. The strongest peak of energy loss can lie far higher. Over 8 eV ε₁ often grazes zero, so the plasmon can be many eV wide, and another zero could have counted. Its energy hasn't been tested against measurement."], "values": {"unscreened_plasma_energy_of_free_electrons_eV": 4.18, "least_unscreened_plasma_energy_over_polarisations_eV": 3.47, "polarisation_of_plasmon_and_onset": "across c", "lowest_plasmon_eV": 12.71, "interband_onset_eV": null, "reflectance_percent": {"450 nm": 58, "550 nm": 57, "633 nm": 58, "650 nm": 58}, "permittivity_at_633_nm": {"ε1": -5.0, "ε2": 23}, "interband_ε2": {"0.5 eV": 43, "0.75 eV": 28, "1 eV": 21, "1.25 eV": 29, "1.5 eV": 27, "2 eV": 22, "3 eV": 11, "5 eV": 6.5}, "plasmonic_quality_−ε1/ε2_at_633_nm": 0.22, "colour_CIELAB": {"L*": 80, "a*": 1, "b*": 0, "C*": 1}, "sunlight_absorbed_by_an_opaque_piece_percent": 41, "daylight_through_a_10_nm_film_percent": 22, "width_of_hyperbolic_range_eV": 0.0, "absorption_of_a_small_sphere_in_water_um2_per_um3": {"400 to 700 nm": 15, "700 to 1350 nm": 5.1}, "mean_interband_ε2_from_800_to_2500_nm": 28}, "structure": {"cell": {"a": 7.788, "c": 4.475}, "sites": [["Ca", "3f", 0.3927, 0, 0], ["Pt", "1a", 0, 0, 0], ["Sn", "2d", "1/3", "2/3", 0.5], ["Sn", "3g", 0.7656, 0, 0.5]], "relaxed_in": "r²SCAN", "starting_structure": "a calculated one from the Alexandria database"}, "ground_state": {"method": "r²SCAN", "program": "dft", "energy_above_hull_meV_per_atom": 46, "magnetic_order": "none"}, "notes_on_the_results": {"notes": ["The free electrons' plasma energy is 4.18 eV (4.5 across c and 3.5 along c). The plasmon is given for light polarised across c, where the crystal conducts best. That polarisation's ε₁ first rises through zero at 1.11 eV, but with an ε₂ of 29 that is too damped to count as a plasmon. The lowest zero that is sharp, or has little loss, is the plasmon at 12.71 eV.", "Up to 8 eV, the mean ε₂ of the transitions between bands has a local peak of 34 at 1.4 eV. For light polarised across c, the ε₂ of the transitions between bands is already over 1 at 0.3 eV, the lowest energy that is looked at, so no onset is given. A clear window, in which it stays under 1 just above the plasmon, is looked for only where the plasmon lies under 5 eV.", "At 633 nm, by axis, ε is −8.5 + 28i across c and 1.9 + 12i along c. Depending on the polarisation, it reflects 65% across c and 43% along c, a contrast of 22 points.", "The absorption of a small sphere of it in water has no strong, clear peak between 0.5 and 5 eV, but rises to 85 μm² per μm³ by 5 eV. The sphere's plasmon needs ε₁ near −3.5 and a small ε₂.", "From 1.73 eV to 4.35 eV, ε₁ is negative for one polarisation and positive for another, and that is the widest of several such stretches. But to count as hyperbolic it has to be larger in size than ε₂ in both, and no such range is 0.05 eV wide. Within that stretch it comes nearest at 2.52 eV, where ε is −11 + 18i across c and 4.9 + 11i along c."]}, "run_times": {"this_property": ["r²SCAN single point with independent-particle optics (9 atoms, 360 k-points, 146 bands, k·p interpolation between the k-points): 2.1 min on 4 vCPUs (AMD EPYC)."]}}